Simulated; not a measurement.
{"formula": "Ba2SiO4", "space_group": "Pnma", "property": "point defect", "of": {"defect": "P on Si's site"}, "method": {"name": "HSE06 supercell at one k-point, with the atoms relaxed from where r²SCAN left them after a search in PBEsol, and corrected for its size, with r²SCAN's changes of energy in a larger supercell of 112 atoms", "program": "VASP 6.6.1, with our DFT code for the band gap and the permittivities, and pydefect 0.10.1 for the correction", "known_error": "Twenty donors' levels were 0.13 eV from measured ones on average, but the eight deeper than 0.1 eV were 0.3 off and the worst 1.2; those tests had no larger supercell and no relaxation in the hybrid."}, "notes": ["Charges from +1 to −1 were calculated, in a supercell of 56 atoms whose images lie 9.5 Å apart. There, at one mean-value k-point, away from Γ, VASP relaxed 15 defect structures with PBEsol, and then, with r²SCAN, the best at each charge that the defect held. A relaxation stops, often at its first step in the second functional, once it is predicted to gain under 4 meV more in the first or 8 meV in the second, and that gain is counted. One that runs out of steps may have up to 50 meV left. The size correction (after Kumagai and Oba) uses a static permittivity of 12.5 to 18.2 by axis.", "Only the nearest neighbours are listed, so longer bonds may be left out.", "The remaining notes are on the crystal's structure and ground state.", "The gap in r²SCAN is typically 20 to 30% too narrow, by our tests."], "caution": "Some of these results are doubtful; see the notes after them.", "values": {"host_band_gap_eV": 6.42, "stable_charges": null, "transition_levels": [{"charges": "+1/-1", "above_valence_band_eV": null, "below_conduction_band_eV": null}]}, "structure": {"cell": {"a": 7.521, "b": 5.802, "c": 10.257}, "sites": [["Ba", "4c", 0.0086, 0.25, 0.1943], ["Ba", "4c", 0.3389, 0.25, 0.9155], ["Si", "4c", 0.272, 0.25, 0.5794], ["O", "4c", 0.1941, 0.25, 0.4291], ["O", "4c", 0.4885, 0.25, 0.584], ["O", "8d", 0.1929, 0.0189, 0.6498]], "relaxed_in": "r²SCAN", "starting_structure": "a calculated one from the Materials Project"}, "ground_state": {"method": "r²SCAN", "program": "our DFT code", "energy_above_hull_meV_per_atom": 0, "magnetic_order": "none"}, "notes_on_the_results": {"notes": ["VASP then relaxed the perfect cell and three of the defect's structures in HSE06, on the same lattice. The perfect cell's atoms moved by up to 0.02 Å, which gained 0.01 eV, and the defect's structures were given the same moves beforehand. The valence-band top is the perfect cell's highest level, moved by r²SCAN's step from its k-point to the true top, and the gap of 6.4 eV is HSE06's by our DFT code.", "With r²SCAN, VASP also relaxed the states that are stable or nearly so in a larger supercell, of 112 atoms whose images lie 12.7 Å apart, and corrected them likewise. That changed their energies by −0.01 eV at +1 and −0.03 eV at −1. HSE06 wasn't run in that cell, and its energies at those charges are given the same changes.", "As the Fermi level rises through the gap, the defect's charge seems to go from +1 to −1. (+1/−1) isn't settled: at a charge of 0, the search for a trapped electron found only one that has at most a quarter of its orbital on any one atom, and whose depth this method can't give. Such a carrier can still be a small polaron that one atom shares with its neighbours. By r²SCAN or r²SCAN+rVV10, with the self-interaction taken out, most that we examined had over two thirds of their orbital on seven atoms. Whatever that state's energy, the charges +1 and −1 cross 5.34 eV above the valence-band top and 1.09 eV below the conduction-band bottom, so the donor level is at least that deep. The charge of −1 may not be stable at all, since the state at a charge of 0 may lie lower.", "Counting from the valence-band top, the study from r²SCAN's energies, in the same gap, has (+1/−1) unsettled at 5.33 eV.", "At a charge of +1, it has 4 O at 1.54 Å, where Si had 4 O at 1.63 Å. At a charge of −1, it has 3 O at 1.59 Å, where Si had 4 O at 1.63 Å (of which 1 O is now 3.09 Å away), and lies 1.0 Å off the site.", "The defect's own relaxation in HSE06 gained 0.01 eV at +1 and 0.02 eV at −1.", "These further numbers aren't settled. A state at a charge of 0 isn't counted, since a carrier is held only weakly or loosely, and a distortion that wasn't calculated might trap it. If it is counted, then by HSE06's own states, at +1, 0 and −1, (+1/0) lies 0.02 eV inside the conduction band, and the uncounted state at a charge of 0 misses being stable by 1.10 eV.", "HSE06 often makes so wide a gap too narrow, by a few tenths of an eV or, in the widest, by over 2 eV, so levels may lie further from one edge or both than is given, and one just inside the true gap may be missed."]}, "run_times": {"this_property": ["Our DFT code, r²SCAN single point (28 atoms, 24 k-points): 45 s on 4 vCPUs (AMD EPYC 7571).", "Our DFT code, HSE06 single point with band energies (28 atoms, 18 k-points, bands at 7 k-points): 2.0 min on 16 vCPUs (AMD EPYC 9R45).", "Our DFT code, r²SCAN single point with band energies (28 atoms, 54 k-points, bands at 4 k-points): 20 s on 4 vCPUs (Intel Xeon 6975P-C).", "Our DFT code, r²SCAN DFPT Γ-point phonons, permittivity and Born charges with their ground state (28 atoms, 24 k-points, further k-points of its own for the field's response): 4.1 min on 4 vCPUs (Intel Xeon 6975P-C).", "pydefect, finite-size charge corrections, 25 runs: 2 to 3 s each on 4 vCPUs, summing to 65 s.", "Its runs, timed or not, include those on the perfect crystal, and the semilocal search for the defect's structures."]}}